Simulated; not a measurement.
{"formula": "FrZnAmSe3", "space_group": "Cmcm", "property": "Bader charges", "method": {"name": "r²SCAN+rVV10, with Bader's analysis of the density", "program": "our DFT code", "known_error": "In our tests on over 100 crystals, our DFT code's and VASP's mean charges of an element differed by 0.01 e in the median, and by about 0.3 e at most, in perchlorates, where our DFT code's match a calculation with all the electrons."}, "notes": ["A Bader charge is not an oxidation state: in a salt it's usually smaller, and in an alloy it also counts how the atoms share the space.", "Our own script averages the atoms' charges, and gives any maximum of the density on a bond between two like atoms of a non-metal or metalloid to those atoms.", "Electrons between the atoms, as in an electride, count as an atom's unless the density has a maximum there.", "The values leave out spin–orbit coupling.", "The remaining notes are on the crystal's structure and ground state.", "Nearly all the compounds of Am and Fr from which the hull is built are copies of like elements' compounds, so a missing competing phase is likelier than usual.", "A partly filled 5f shell has several states in r²SCAN, and a calculation can end in one that is up to 0.1 eV per atom above the lowest, with another gap and another ranking of the magnetic orders. In our tests, r²SCAN's volumes for metals with moments on americium ran from 4 to 15% too large. In our tests against measurement, r²SCAN bound trivalent americium too weakly, by about 0.8 eV for each Am atom, and tetravalent by 0.4. So it can make americium divalent where it really isn't.", "The ground state's moments on americium are the spins alone, without the orbital moments that spin–orbit coupling brings. In trivalent americium, the usual kind, the orbital moment cancels the spin, so americium may really have no moment.", "DFT can miss strong correlation in the 5f bands of americium, so the real states at the Fermi level may be quite different.", "r²SCAN+rVV10 can give a metal moments that are too large, or that the real one lacks, and can choose the wrong order."], "caution": "The crystal's structure or ground state is in some doubt; see the notes after the results.", "values": {"mean_charges_e": {"Fr": 0.81, "Zn": 0.74, "Am": 1.64, "Se": -1.06}, "mean_basin_volumes_Å3": {"Fr": 42.4, "Zn": 14.5, "Am": 20.9, "Se": 36.9}}, "structure": {"cell": {"a": 4.216, "b": 15.952, "c": 11.212}, "sites": [["Fr", "4c", 0, 0.2606, 0.25], ["Zn", "4c", 0, 0.5396, 0.25], ["Am", "4a", 0, 0, 0], ["Se", "4c", 0, 0.9484, 0.25], ["Se", "8f", 0, 0.3824, 0.5633]], "relaxed_in": "r²SCAN+rVV10", "starting_structure": "a guess, made by putting other elements into another crystal's structure, with its cell estimated from like compounds, by learned potentials and a fit to DFT's volumes"}, "ground_state": {"method": "r²SCAN+rVV10", "program": "our DFT code", "energy_above_hull_meV_per_atom": 0, "magnetic_order": "ferromagnetic", "kind_of_order_is_decided_in_this_method": false}, "notes_on_the_results": {"notes": ["The remaining notes are on the crystal's structure and ground state.", "The magnetic order is undecided, since the lowest states are too close to rank with confidence.", "Spin–orbit coupling takes the ground state's density of states at the Fermi level from 0.38 to 0.47 per eV per atom."]}, "run_times": {"this_property": ["Our DFT code, r²SCAN+rVV10 single point with Bader charges (12 atoms, 288 k-points, spin-polarised): 56 s on 16 vCPUs (AMD EPYC)."]}}